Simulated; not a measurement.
{"formula": "LaCrN2H", "space_group": "P4/mmm", "property": "band gap", "method": {"name": "HSE06, without phonons or spin–orbit coupling", "program": "dft", "known_error": "In our tests HSE06 left no gap in two magnets that are measured to have one of about 1 eV or more."}, "notes": ["The calculation keeps the crystal's symmetry, so it could miss a gap that needs orbitals or charges to order, or atoms to pair.", "The remaining notes are on the crystal's structure and ground state.", "r²SCAN can give a metal moments that are too large, or that the real one lacks, and can choose the wrong order."], "values": {"band_gap_eV": 0.0}, "structure": {"cell": {"a": 3.89, "c": 3.599}, "sites": [["La", "1a", 0, 0, 0], ["Cr", "1d", 0.5, 0.5, 0.5], ["N", "2e", 0, 0.5, 0.5], ["H", "1c", 0.5, 0.5, 0]], "relaxed_in": "r²SCAN", "starting_structure": "a calculated one, made by putting other elements into a structure from the Materials Project or the Crystallography Open Database and relaxing it with the learned potential PET-OMat"}, "ground_state": {"method": "r²SCAN", "program": "dft", "energy_above_hull_meV_per_atom": 90, "band_gap_eV": 0.0, "magnetic_order": "antiferromagnetic"}, "notes_on_the_results": {"notes": ["The valence and conduction bands overlap, by at least 0.08 eV."]}, "run_times": {"this_property": ["HSE06 single point with band energies (10 atoms, 5×5×5 k-mesh, bands at 12 k-points, spin-polarised): 38 s on 16 vCPUs (Intel Xeon).", "PBEsol+U single point, 6 runs (10 atoms, 3×3×3 k-mesh, spin-polarised): 7 to 9 s each on 4 vCPUs (Intel Xeon), summing to 46 s.", "PBEsol+U search for the lowest filling of the orbitals (10 atoms, 3×3×3 k-mesh, spin-polarised, light settings): 14 s on 4 vCPUs (Intel Xeon).", "HSE06 single point (10 atoms, 5×5×5 k-mesh, spin-polarised): 21 s on 16 vCPUs (Intel Xeon).", "Together these used 20 vCPU-minutes."]}}